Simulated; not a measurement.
{"formula": "Tl5GeTe4Br2", "space_group": "Amm2", "property": "relaxed structure and formation energy", "method": {"name": "r²SCAN+rVV10", "program": "our DFT code"}, "notes": ["The values with spin–orbit coupling rest on a further run, with no atom moved. All the others leave it out. In our tests on six compounds, our DFT code and VASP differed by 0.01 eV per atom on average in the coupling's effect on the formation energy.", "The hull is built from a list of measured and predicted phases of these elements, in the same method. Most of those were relaxed by a learned potential and then loosely by DFT, which in a few left the potential's cell as it was.", "Without spin–orbit coupling, which lowers free atoms of Tl, Pb, Bi and Po, the cohesive energy is too high.", "The states at the Fermi level are averaged over about 0.1 eV.", "A label such as Tl1 counts that element's sites, in the structure's order.", "Our list of phases has no other structure of this formula, so none was compared."], "structure": {"cell": {"a": 9.741, "b": 10.233, "c": 8.669}, "sites": [["Tl", "2a", 0, 0, 0], ["Tl", "8f", 0.252, 0.1793, 0.4981], ["Ge", "2b", 0.5, 0, 0.0744], ["Te", "4c", 0.2927, 0, 0.8809], ["Te", "4e", 0.5, 0.2109, 0.2293], ["Br", "4d", 0, 0.2144, 0.2346]], "relaxed_in": "r²SCAN+rVV10", "before_relaxation": {"source": "a calculated one from the Alexandria database", "space_group": "Amm2", "cell": {"a": 9.872, "b": 10.511, "c": 8.953}, "sites": [["Tl", "2a", 0, 0, 0], ["Tl", "8f", 0.2534, 0.1873, 0.4863], ["Ge", "2b", 0.5, 0, 0.073], ["Te", "4c", 0.2991, 0, 0.8754], ["Te", "4e", 0.5, 0.2113, 0.2206], ["Br", "4d", 0, 0.2164, 0.2257]]}}, "values": {"formation_energy_eV_per_atom": -0.398, "energy_above_hull_meV_per_atom": 90, "cohesive_energy_eV_per_atom": 2.8, "band_gap_eV": 0.0, "states_at_fermi_level_per_eV_per_atom": 0.15, "unenhanced_sommerfeld_coefficient_mJ_per_K2_per_mol_of_atoms": 0.35, "density_g_per_cm3": 6.78, "volume_Å3_per_atom": 36.01, "magnetic_order": "none", "formation_energy_with_spin_orbit_eV_per_atom": -0.346, "band_gap_with_spin_orbit_eV": 0.0, "states_at_fermi_level_with_spin_orbit_per_eV_per_atom": 0.16, "dimensions_of_bonding": 3, "is_polar": true, "nearest_neighbours_Å": {"Ge–Te": 2.54, "Tl–Br": 2.99, "Tl–Te": 3.03}, "neighbours": {"Tl1": "2 Br at 2.99 Å and 2 Te at 3.03 Å [TlBr₂Te₂, with angles of 94, 103 and 140°]", "Tl2": "4 Te at 3.33 to 3.81 Å, 2 Br at 3.37 and 3.38 Å and 1 Tl at 3.67 Å", "Ge": "4 Te (2 at 2.54 and 2 at 2.62 Å) [GeTe₄ tetrahedron, angles 101 to 116°]", "Te1": "1 Ge at 2.62 Å and 5 Tl (1 at 3.03, 2 at 3.46 and 2 at 3.81 Å)", "Te2": "1 Ge at 2.54 Å and 4 Tl (2 at 3.33 and 2 at 3.37 Å)", "Br": "5 Tl (1 at 2.99, 2 at 3.37 and 2 at 3.38 Å)"}, "lowest_mixture_of_other_formulas": [{"formula": "Tl2GeTe3", "space_group": "Pnma", "share_of_atoms": 0.5, "formation_energy_eV_per_atom": -0.247, "structure_is_from": "the Materials Project"}, {"formula": "TlBr", "space_group": "Pm-3m", "share_of_atoms": 0.333, "formation_energy_eV_per_atom": -0.954, "structure_is_from": "the Materials Project"}, {"formula": "TlTe", "space_group": "I4/mcm", "share_of_atoms": 0.167, "formation_energy_eV_per_atom": -0.276, "structure_is_from": "the Materials Project"}], "energy_above_that_mixture_meV_per_atom": 90}, "notes_on_the_results": {"notes": ["DFT reaches this structure both by itself and after a learned potential has taken the relaxation's first steps. No distortion of lower symmetry was looked for, except any that an order of spins or orbitals brings, so the crystal may be unstable against one.", "Through its 2 Te and 2 Br, Tl1 shares edges with 4 Tl, and corners with 8 Tl (Tl–Br/Te–Tl 101 to 112°) and 2 Ge. Through its 4 Te and 2 Br, Tl2 shares faces with 2 Tl, edges with 3 Tl and 1 Ge, and corners with 10 Tl (Tl–Te/Br–Tl 58 to 167°) and 2 Ge. Through its 4 Te, Ge shares edges with 4 Tl, and corners with 10 Tl.", "The formation energy is relative to hcp Tl, diamond Ge, trigonal Te and solid Br₂.", "No moments survive from a start with parallel spins."], "on_the_method": {"known_error": "On compounds with a large volume per atom in our tests, it missed measured formation enthalpies by 0.06 eV per atom and volumes by 1.7% on average. Its competing phases and elements may have used any of our builds. Put on one zero, their energies agreed within 0.13 meV per atom in nine of ten, but about one magnetic run in fifty ended in another state."}}, "run_times": {"relaxation_and_ground_state": ["The learned potential PET-MAD, first guess at the structure, which DFT may not use (12 atoms): 10 s on 4 vCPUs (AMD EPYC).", "Our DFT code, r²SCAN+rVV10 single point, 3 runs (12 atoms): from 27 s (96 k-points, light settings) to 45 s (32 k-points, spin-polarised) on 4 vCPUs (Intel Xeon), summing to 1.9 min.", "Our DFT code, r²SCAN+rVV10 single point (12 atoms, 96 k-points, spin-polarised, light settings): 20 s on 16 vCPUs (Intel Xeon).", "Our DFT code, r²SCAN+rVV10 relaxation, 3 runs (12 atoms): from 29 s (32 k-points, 7 steps) to 62 s (240 k-points, 5 steps) on 16 vCPUs (Intel Xeon), summing to 2.5 min.", "Our DFT code, r²SCAN+rVV10 single point with band energies (12 atoms, 108 k-points, bands at 109 k-points): 56 s on 16 vCPUs (Intel Xeon).", "Our DFT code, r²SCAN+rVV10 single point with density of states (12 atoms, 63 k-points, 504-point k-mesh for the density of states): 28 s on 16 vCPUs (Intel Xeon).", "Our DFT code, r²SCAN+rVV10+SOC single point with density of states (12 atoms, 63 k-points, 504-point k-mesh for the density of states): 2.1 min on 16 vCPUs (Intel Xeon).", "Together these used 1.8 vCPU-hours."]}}